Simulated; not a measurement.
{"formula": "CsF", "space_group": "Fm-3m", "property": "relaxed structure and ground state", "method": {"name": "RPBE", "program": "dft", "in_general": "The crystal is relaxed with density functional theory in a plane-wave PAW code, using RPBE, a GGA functional, with spin. DFT starts from a learned potential's guess (PET-MAD or PET-OMat) where that lies near the starting structure, and from the starting structure too where the guess goes far. A few collinear magnetic orders are tried wherever a moment survives, and the relaxation keeps the starting symmetry unless such an order lowers it. All this is at 0 K, for perfectly ordered crystals, without zero-point energy, spin–orbit coupling, a Hubbard U or long-range dispersion forces."}, "values": {"volume_Å3_per_atom": 31.62, "density_g_per_cm3": 3.99, "formation_energy_eV_per_atom": -2.543, "band_gap_eV": 5.22, "least_direct_gap_eV": 5.38, "magnetic_order": "none"}, "structure": {"cell": {"a": 6.325}, "sites": [["Cs", "4a", 0, 0, 0], ["F", "4b", 0.5, 0.5, 0.5]], "relaxed_in": "RPBE", "starting_structure": "a measured one from the Crystallography Open Database", "before_relaxation": {"space_group": "Fm-3m", "cell": {"a": 6.008}, "sites": [["Cs", "4a", 0, 0, 0], ["F", "4b", 0.5, 0.5, 0.5]]}}, "measured": ["Measured at an unlisted temperature: a = 6.008 Å (Wyckoff, Crystal Structures, volume 1, 1963; COD 9008621). The relaxed volume is 16.7% larger."], "notes_on_the_results": {"notes": ["Relaxed CsF: space group Fm-3m, 2 atoms in the primitive cell, 31.62 Å³ per atom, 3.99 g/cm³", "Neighbours: Cs has 6 F at 3.16 Å [CsF₆ octahedron]. F has 6 Cs at 3.16 Å.", "Formation energy: −2.543 eV per atom, from bcc Cs (space group Im-3m) and F₂ molecules.", "Magnetism: no moments survive from a start with parallel spins.", "Band gap (RPBE): 5.22 eV, indirect, from X to Γ. The least direct gap is 5.38 eV, at Γ."]}, "run_times": {"this_calculation": ["RPBE single point, 2 runs (2 atoms): 1 s (6×6×6 k-mesh, spin-polarised) and 3 s (9×9×9 k-mesh) on 4 vCPUs (Intel Xeon).", "RPBE relaxation (2 atoms, 6×6×6 k-mesh, 5 steps): 3 s on 4 vCPUs (Intel Xeon).", "RPBE single point with band energies, 2 runs (2 atoms, 5×5×5 k-mesh): 1 s (bands at 12 k-points) and 2 s (bands at 48 k-points) on 4 vCPUs (Intel Xeon).", "Together these used 40 vCPU-seconds."]}}